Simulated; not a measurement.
{"title": "Electromigration: the electrons' wind on dissolved Cu as it jumps into a vacancy of Al", "method": "Plane-wave PAW DFT, at 570 eV with a Fermi–Dirac smearing of 0.1 eV and no spin–orbit coupling, in a cell of 64 sites at the cold lattice. r²SCAN relaxed this named jump's ends, from shaken starts, and its path, by a nudged elastic band of five images, and searched its start and top for lower electronic states. Other routes through the crystal weren't searched here. On a spline through that band, and with no further relaxation, 11 images (half of them by symmetry) gave self-consistent Hamiltonians on 5×5×5 k-points, which the program projected on s, p and d orbitals on 2×2×2. The highest energy is that of a parabola through the top three. The wind is from our own script, and not from that program. It sets each Hamiltonian into the infinite crystal, solves for the scattered waves at the Fermi level (broadened by 0.06 eV) to all orders, fills them as a current would with one relaxation time for all, and sums their work on the atom and its yielding neighbours. Between images it interpolates the Hamiltonians by a cubic, and takes more points of that wherever the force peaks. PBEsol, RPBE and LAK take the same path, scaled to each one's own volume of the crystal, and start from the same spin state. This is a jump in the bulk, whereas atoms in a thin line mostly move along its boundaries and faces. LAK's energies aren't given.", "our tests": "From cells of 64 sites to ones of 108 or 125, r²SCAN's K changed by 1 to 11% for the own atoms of Al, Cu and Mo, by 9 µΩ·cm (over half of a value near zero) for Rh's, and by 40% for Ni in NiAl. From about 100 sites to twice as many, it changed by 7% for that jump and by 4% for one of Al in CuAl2. Twice as many images changed it by 2% or less for Mn in Cu and Nb in Al3Nb, by 3 and 12 µΩ·cm (17% and nearly all, of values near zero) for Ir in IrAl and Rh in RhSi, and by 6 to 48% for Co in Cu, Rh, Ir, W and Co2Si, whose electronic state seems to switch on the way. A band of 11 images changed it by at most 5% in five crooked jumps, and twice the broadening raised Mo's by 11%. On unrelaxed jumps in PBEsol, a rough second route through the program's own linear response gave the force at the top within about 15% in Cu and Al and 35% in Mo. The single relaxation time is untested, and matters most where electrons and holes nearly cancel.", "lab check": "This method missed its lab check. Against 14 firmly measured effective charges times resistivities, nearly all in noble or simple metals, the main method had the wrong sign in 1 (sodium, whose cold cell distorted), and erred by a factor of 1.7 on average, with a wrong sign counted as tenfold. Against 14 less certain ones it had the wrong sign in 4, and the factor was 3.3. In transition metals its sign was wrong in 3 of 4. Most measurements include the direct force, and laboratories differ severalfold. We found none for Ru, Mo, Rh, Ir, W or a compound.", "host": {"formula": "Al", "structure": "fcc", "space group": "Fm-3m (225)", "a, b and c in r²SCAN, Å": [3.995, 3.995, 3.995]}, "jump": {"sites": "from the Al site to another", "length, Å": 2.83, "in units of a, b and c": [0.0, 0.5, 0.5]}, "result": {"about": "K is the current's work over the whole jump, divided by the jump's length, the charge e and the current density. It's negative where the atom is pushed along the electrons' flow, towards the anode, and K over the metal's resistivity is the wind's part of this jump's effective charge Z*. The field's direct force isn't in it. An element's measured Z* combines all the jumps that carry it through the crystal, and a solute's also has the flow of vacancies around it.", "the wind's coefficient K, in µΩ·cm, for a current along the jump": {"r²SCAN": -91, "PBEsol": -93, "RPBE": -90, "LAK": -88}, "K with the Fermi level 0.05 eV lower and higher, in r²SCAN": [-91, -92], "direction": "As calculated, with the current along the jump, the wind pushes it along the electrons' flow in each method, and their range is 6% of their mean.", "the size of its mean force at 10 MA/cm², in r²SCAN, eV/µm": 0.091, "the highest energy over the start, with no current, eV": {"r²SCAN": 0.61, "PBEsol": 0.55, "RPBE": 0.47}, "rates": {"about": "The common logarithm of (kT/h) exp(−E/kT), per second, for this jump once the vacancy is there, with the highest energy as E. The prefactor is assumed, so it may be a power of ten or two off. In our tests, larger cells changed such barriers by up to 7%, or by up to about 2.5 powers of ten at 105 °C.", "105 °C": {"r²SCAN": 4.8, "PBEsol": 5.6, "RPBE": 6.6}, "400 °C": {"r²SCAN": 8.6, "PBEsol": 9.0, "RPBE": 9.6}}}, "along the path, in r²SCAN": {"the atom's progress along the jump at each image, Å": [-0.07, 0.21, 0.5, 0.8, 1.1, 1.41, 1.72, 2.03, 2.32, 2.61, 2.89], "energy at each image, eV": [0.0, 0.07, 0.24, 0.42, 0.56, 0.61, 0.56, 0.42, 0.24, 0.07, 0.0], "K in each stretch between images, µΩ·cm": [-84, -79, -81, -91, -98, -98, -91, -81, -79, -85], "its nearest atoms in r²SCAN, Å": {"at the start": ["1 Al at 2.75", "8 Al at 2.76", "2 Al at 2.79"], "at the top": ["4 Al at 2.47"]}, "the whole defect's resistivity, µΩ·cm per at.%": {"by our script, with Ziman's formula, along the jump": {"at the start": 2.54, "at the middle image": 3.02}, "at the start, as a mean over directions": {"by that formula": 2.73, "by the program's own solver, in r²SCAN": 2.48}}}, "series": ["The electrons' wind on dissolved Cu in conductors for wiring", "The electrons' wind on atoms that jump 2.83 Å into a vacancy of Al"], "structures, in r²SCAN": {"crystal": {"primitive vectors, Å": [[0.0, 1.9977, 1.9977], [1.9977, 0.0, 1.9977], [1.9977, 1.9977, 0.0]], "atoms, Å": ["Al 0 0 0"], "supercell, in primitive vectors": [[4, 0, 0], [0, 4, 0], [0, 0, 4]]}, "the jump's two sites, Å": [[0.0, 0.0, 0.0], [0.0, 1.9977, 1.9977]], "the atom and its nearest at the start, from its first site": ["Cu -0.001 -0.048 -0.048", "Al 0 -1.99 -1.99", "Al -1.971 -1.973 -0.002", "Al 1.969 -0.003 -1.974", "Al 1.97 -1.973 -0.006", "Al -1.973 -0.007 -1.974", "Al -1.89 1.958 0.04", "Al 1.89 0.039 1.96", "Al -1.891 0.036 1.964", "Al 1.891 1.962 0.036", "Al -0.002 -1.979 1.967", "Al 0.001 1.967 -1.979", "Al 0 -4.003 -0.002", "Al 0 -0.002 -4.005", "Al -3.982 -0.001 0.004", "Al 3.985 0.003 0.002", "Al 0.001 3.988 0.022", "Al 0 0.023 3.988"], "the atom and its nearest at the top, from its first site": ["Cu 0 0.998 0.999", "Al 2.05 0.02 1.979", "Al -2.049 1.978 0.019", "Al 2.048 1.983 0.018", "Al -2.048 0.015 1.98", "Al -0.003 -1.889 1.915", "Al 0.003 3.887 0.083", "Al 0.001 1.918 -1.891", "Al -0.001 0.08 3.889", "Al 1.993 -0.016 -1.972", "Al -1.993 2.013 3.97", "Al 1.993 -1.972 -0.02", "Al -1.993 3.97 2.017", "Al -1.999 -1.974 -0.016", "Al 1.999 3.971 2.014", "Al -2 -0.02 -1.976", "Al 2 2.018 3.973", "Al 0.001 -1.978 -1.976", "Al -0.001 3.976 3.974"]}, "run_times": ["r²SCAN relaxation of the perfect crystal (1 atoms): 3 s on 8 vCPUs (AMD EPYC).", "r²SCAN relaxations and nudged elastic band in the DFT code (63 atoms): 310 s on 16 vCPUs (AMD EPYC).", "r²SCAN single points along a jump, with their models in local orbitals, in the DFT code (63 atoms): 1,311 s on 16 vCPUs (Intel Xeon).", "PBEsol stresses of the perfect crystal, for its volume, in the DFT code (1 atoms): 5 s on 8 vCPUs (AMD EPYC).", "PBEsol single points along a jump, with their models in local orbitals, in the DFT code (63 atoms): 937 s on 16 vCPUs (Intel Xeon).", "RPBE stresses of the perfect crystal, for its volume, in the DFT code (1 atoms): 6 s on 8 vCPUs (AMD EPYC).", "RPBE single points along a jump, with their models in local orbitals, in the DFT code (63 atoms): 366 s on 16 vCPUs (AMD EPYC).", "LAK stresses of the perfect crystal, for its volume, in the DFT code (1 atoms): 6 s on 8 vCPUs (AMD EPYC).", "LAK single points along a jump, with their models in local orbitals, in the DFT code (63 atoms): 419 s on 16 vCPUs (AMD EPYC).", "r²SCAN residual resistivity in the DFT code (63 atoms): 48 s on 16 vCPUs (AMD EPYC)."]}